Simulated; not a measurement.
{"formula": "Rb2LiAsO4", "space_group": "Cmc2_1", "property": "effective masses", "method": {"name": "r²SCAN without spin–orbit coupling or phonons, as the bare bands' conductivity masses, averaged over each edge's carriers at 300 K", "program": "The DFT code and BoltzTraP2 26.3.1", "known_error": "We have no test on bands as narrow as its holes', whose masses depend strongly on the functional, and whose real carriers often hop as small polarons, while in our tests the electrons' masses of 12 semiconductors were 8% off HSE06's."}, "notes": ["A carrier's mass is the harmonic mean over directions.", "The distance to the next band is the least at one k-point, among the states within 0.1 eV of the edge.", "Coordinates of k are in the reciprocal axes of the conventional cell.", "The remaining notes are on the crystal's structure and ground state.", "The gap in r²SCAN is typically 20 to 30% too narrow, by our tests."], "values": {"electron_mass_mₑ": 0.47, "electron_masses_by_direction_mₑ": {"along b": 0.43, "along a": 0.49, "along c": 0.5}, "electron_density_of_states_mass_mₑ": 0.47, "effective_density_of_conduction_states_at_300_K_per_cm3": 8e+18, "conduction_bottom_at": "Γ", "distance_to_the_next_conduction_band_eV": 1.74, "hole_mass_mₑ": 5.2, "hole_masses_by_direction_mₑ": {"along a": 2.3, "along c": 7.6, "along b": 49}, "hole_density_of_states_mass_mₑ": 6.4, "effective_density_of_valence_states_at_300_K_per_cm3": 4e+20, "valence_top_at": "zone-boundary point k = (0, 1, 0)", "distance_to_the_next_valence_band_eV": 0.0}, "structure": {"cell": {"a": 5.803, "b": 11.713, "c": 7.876}, "sites": [["Rb", "4a", 0, 0.0583, 0], ["Rb", "4a", 0, 0.3962, 0.1483], ["Li", "4a", 0, 0.2039, 0.4192], ["As", "4a", 0, 0.3103, 0.7055], ["O", "4a", 0, 0.1666, 0.6732], ["O", "4a", 0, 0.3665, 0.5062], ["O", "8b", 0.2373, 0.355, 0.8107]], "relaxed_in": "r²SCAN", "starting_structure": "a measured one from the Crystallography Open Database"}, "ground_state": {"method": "r²SCAN", "program": "dft", "energy_above_hull_meV_per_atom": 0, "magnetic_order": "none"}, "run_times": {"this_property": ["r²SCAN single point with band energies, 5 runs (16 atoms, 45 k-points): from 9 s (bands at 73 k-points) to 26 s (bands at 320 k-points) on 16 vCPUs (AMD EPYC), summing to 79 s.", "BoltzTraP2, band interpolation and Boltzmann transport (16 atoms, 7 bands, 241 irreducible k-points): 5 s on 4 vCPUs (Intel Xeon).", "Together these used 21 vCPU-minutes."]}}